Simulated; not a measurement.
{"molecule": "AlMe(NH3)", "what": "The cross section and rate for the ionisation of ammine(methyl)aluminium by electrons, with its polarisability, in the gas", "formula": "CH6AlN", "ligands": {"Me": "methyl", "NH3": "ammine"}, "about": "Each species is calculated as one molecule in vacuum, in its lowest form found. Molecules are chosen to fill series, and some have never been made.", "series": ["The ions of MMe(NH3), in the gas", "The ions of Al(NH3)X, in the gas", "The ions of AlMeL (L neutral), in the gas", "The ions of AlMeₙ(NH3), in the gas"], "method": {"structure": "The lowest form found of the neutral, a singlet, from starts that the learned potential OrbMol-v2 proposed. It was relaxed in ωB97X-D3(BJ), in PySCF.", "cross_section": "The binary-encounter-Bethe (BEB) model of Kim and Rudd (Phys. Rev. A 50, 3954), a formula with no fitted constant, on the binding and kinetic energies of Hartree–Fock orbitals from PySCF 2.15.1. Those are in def2-TZVP. The level with the largest share (96%) of the orbital that ωB97X-D3(BJ)'s ion lacks is moved to ωB97M-V's vertical ionisation energy, as is any that lies above that, and the others keep Hartree–Fock's energies, which are often too deep. The rates depend strongly on those levels, so they're rougher than the peak. It's the total over all the ions that a collision gives, but leaves out excitation followed by autoionisation. Orbitals of like energies are listed together. Atoms beyond Ne have that basis uncontracted, and SBKJC core potentials, after Huo and Kim (Chem. Phys. Lett. 319, 576). Ionisation from those cores is left out.", "on_G₀W₀'s_levels": "The same sum, on ωB97X-D3(BJ)'s orbitals in that basis, with their binding energies from PySCF's G₀W₀ (density-fitted, by analytic continuation), and with no level moved. Each estimates a band of the photoelectron spectrum, without spin–orbit coupling, though beyond about 20 eV a real band often breaks up into satellites. Levels that DFT puts deeper than 40 eV only keep DFT's energies, and are marked so. A level's make-up is Löwdin's, in the free atoms' orbitals.", "dipole_and_polarisability": "ωB97M-V without its VV10 term, in PySCF, with all electrons in x2c-TZVPPall and diffuse functions. The polarisability is the electronic part alone, from the dipole in small static fields."}, "checks_against_measurements": ["On 13 measured peak cross sections of main-group molecules (etchants, CO2 and halides of Si, Ga, Ge and Sn), BEB on Hartree–Fock's levels is off by a mean of 1.54 Å² (20.6%), and it misses the limits that were set beforehand (20% in values, 50% in their differences, and 85% of those with the right sign). Its mean signed error is -9.8%, and its largest is 3.71 Å². Its differences between related molecules are 38% off, and 10 of the 11 that are clearly not zero have the right sign. On those 13, BEB on G₀W₀'s levels is off by 22.7%, and misses the limits too. On 7 more (alcohols, oxides of nitrogen and C2H2), which are too few to judge, the two are off by 12.5% and 20.6%, or 16.1% and 19.5% with a rough value for SiMe4.", "The rates, and the cross sections away from the peak, aren't checked.", "On 240 measured photoelectron bands up to 20 eV, of 50 small closed-shell molecules with no metal (matched in order), G₀W₀ is off by a mean of 0.24 eV (1.6%) and at most 1.0 eV, which passes the limit of 3% that was set beforehand. On 58 measured first bands of closed shells, many with heavy atoms, G₀W₀ is off by a mean of 0.15 eV (1.3%) and at most 0.5 eV, which passes the limit of 3% that was set beforehand. Radicals' aren't checked.", "On 16 measured polarisabilities (of hydrides, halides, three metallocenes and OsO4), ωB97M-V is off by a mean of 0.31 Å³ (3.6%), which passes the limit of 6% that was set beforehand, as do its trends. It had no case like this one, so this counts as unchecked."], "vertical_ionisation_energy_eV": {"ωB97M-V": 6.57, "PBE0-D3(BJ)": 6.44, "r²SCAN-D4": 6.33, "B2GP-PLYP-D3(BJ)": 6.47, "CCSD(T)": 6.64}, "Hartree–Fock_orbitals_[binding_eV,kinetic_eV,electrons]": [[6.3, 12.2, 2, "moved to the ionisation energy"], [11.2, 26.3, 2], [13.9, 25.0, 4], [15.4, 33.6, 2], [19.1, 36.0, 4], [24.3, 31.6, 2], [33.1, 49.1, 2], [303.8, 435.9, 2], [424.9, 601.9, 2]], "BEB_cross_section_Å²": {"8 eV": 0.905, "10 eV": 2.04, "12 eV": 2.99, "15 eV": 4.36, "20 eV": 6.48, "30 eV": 9.11, "50 eV": 10.7, "70 eV": 10.6, "100 eV": 9.78, "200 eV": 7.28, "500 eV": 4.09, "1000 eV": 2.44}, "its_peak": {"eV": 57, "Å²": 10.7}, "BEB_rate_coefficient_for_Maxwellian_electrons_m³_per_s": {"kT = 2 eV": {"value": 2.1e-15, "with_the_methods'_highest_and_lowest_ionisation_energies": [2e-15, 2.6e-15]}, "kT = 3 eV": {"value": 8.8e-15, "with_the_methods'_highest_and_lowest_ionisation_energies": [8.5e-15, 1e-14]}, "kT = 5 eV": {"value": 3.2e-14, "with_the_methods'_highest_and_lowest_ionisation_energies": [3.2e-14, 3.5e-14]}, "kT = 10 eV": {"value": 1.1e-13, "with_the_methods'_highest_and_lowest_ionisation_energies": [1.1e-13, 1.1e-13]}}, "on_G₀W₀'s_levels": {"G₀W₀_levels_[binding_eV,kinetic_eV,electrons,make-up]": [[6.6, 14.2, 2, "46% Al 3s, 32% Al 3p"], [10.5, 27.8, 2, "54% C 2p"], [13.2, 25.3, 4, "56% C 2p, 38% H 1s"], [14.2, 32.1, 2, "65% N 2p"], [18.2, 36.7, 4, "66% N 2p, 31% H 1s"], [21.2, 32.3, 2, "50% C 2s, 40% H 1s"], [29.2, 49.9, 2, "60% N 2s, 34% H 1s"], [277.8, 435.5, 2, "99% C 1s", "DFT's"], [393.5, 601.4, 2, "100% N 1s", "DFT's"]], "BEB_cross_section_Å²": {"8 eV": 0.793, "10 eV": 1.85, "12 eV": 2.85, "15 eV": 4.39, "20 eV": 6.73, "30 eV": 9.61, "50 eV": 11.3, "70 eV": 11.2, "100 eV": 10.4, "200 eV": 7.74, "500 eV": 4.34, "1000 eV": 2.58}, "its_peak": {"eV": 57, "Å²": 11.4}, "BEB_rate_coefficient_for_Maxwellian_electrons_m³_per_s": {"kT = 2 eV": 2e-15, "kT = 3 eV": 8.5e-15, "kT = 5 eV": 3.2e-14, "kT = 10 eV": 1.1e-13}, "agreement": "Its first level, at 6.62 eV, is 1% above ωB97M-V's vertical ionisation energy. Its peak is 6% above that on Hartree–Fock's levels, and its rate at kT = 3 eV is 4% below theirs."}, "in_ωB97M-V": {"dipole_moment_D": 4.62, "mean_polarisability_Å³": 12.8}, "atoms_in_ωB97X-D3(BJ)_Å": "Al 0.000 0.000 0.000; C -0.030 -2.003 0.241; H 0.513 -2.330 1.141; H 0.413 -2.537 -0.607; H -1.061 -2.376 0.343; N -0.870 0.098 2.071; H -1.230 1.014 2.314; H -1.612 -0.587 2.185; H -0.139 -0.137 2.738", "run_times": ["ωB97X-D3(BJ) relaxations of a neutral species, with its vibrations, and its single points in four functionals and with spin–orbit coupling, and its ions at that structure, its Hartree–Fock orbitals and its dipole in small fields, in PySCF (9 atoms): 238 s on 4 vCPUs (AMD EPYC).", "ωB97X-D3(BJ) single points of a neutral and its cation, with the neutral's Hartree–Fock orbitals and G0W0 levels, in PySCF (9 atoms): 37 s on 4 vCPUs (Intel Xeon)."]}